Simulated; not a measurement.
{"formula": "BaMgZnGa", "space_group": "R3m", "property": "plasma frequency and Fermi velocity", "method": {"name": "r²SCAN", "program": "The DFT code and BoltzTraP2 26.3.1", "known_error": "In our tests on 28 metals, its plasma frequencies missed the measured ones by 13% in the median and were mostly too high, most of all in the magnets Fe and FeSn, at 1.7 and 2.6 times the measured."}, "notes": ["BoltzTraP2 interpolated the bands from 208 irreducible k-points. The sums over the Fermi surface are at 300 K, without spin–orbit coupling. The plasma frequency is Drude's, unscreened. All electrons are taken to have one mean free path λ, which isn't calculated. Correlations that make electrons heavier are left out.", "These are the figures of the magnetic order that is given, and can change much with that order."], "caution": "The crystal's structure or ground state is in some doubt; see the notes after the results.", "structure": {"cell": {"a": 4.626, "c": 18.031}, "sites": [["Ba", "3a", 0, 0, 0], ["Mg", "3a", 0, 0, 0.4995], ["Zn", "3a", 0, 0, 0.1951], ["Ga", "3a", 0, 0, 0.7979]], "relaxed_in": "r²SCAN", "starting_structure": "a calculated one from the Alexandria database"}, "values": {"plasma_frequency_eV": 3.47, "rms_fermi_velocity_1e5_m_per_s": 4.43, "resistivity_times_mean_free_path_1e-16_ohm_m2": 20.2, "lowest_plasma_frequency_eV": 2.54, "highest_plasma_frequency_eV": 3.85, "resistivity_times_mean_free_path_along_best_axis_1e-16_ohm_m2": 16.6, "resistivity_times_mean_free_path_along_worst_axis_1e-16_ohm_m2": 35.7, "spin_polarisation_of_current_percent": -15}, "ground_state": {"method": "r²SCAN", "program": "dft", "energy_above_hull_meV_per_atom": 94, "magnetic_order": "ferromagnetic", "kind_of_order_is_decided_in_this_method": false}, "notes_on_the_results": {"notes": ["The plasma frequency is 3.85 eV in the ab plane and 2.54 along c, with a root mean square of 3.47.", "The resistivity times λ is 16.6 × 10⁻¹⁶ Ω m² in the ab plane and 35.7 along c, with a harmonic mean of 20.2.", "The mean plasma frequency is 2.26 eV for the majority spin and 2.63 eV for the minority spin, which add in squares. In these sums the two spins have 0.30 and 0.36 states per eV and atom, with root-mean-square velocities of 4.30 and 4.54 × 10⁵ m/s. With one relaxation time, the current's spin polarisation is 15%, in favour of the minority spin.", "The remaining notes are on the crystal's structure and ground state.", "The magnetic order is undecided, since no order with opposed spins was tried. DFT often gives a metal weak moments that the real one lacks, so this one's may not be real."]}, "run_times": {"this_property": ["r²SCAN single point with band energies, 3 runs (4 atoms, 2,646 k-points, spin-polarised): from 37 s (bands at 208 k-points) to 41 s (bands at 80 k-points) on 16 vCPUs (Intel Xeon), summing to 1.9 min.", "BoltzTraP2, band interpolation and Boltzmann transport, 2 runs (4 atoms, 8 bands): 15 s (80 irreducible k-points) and 15 s (208 irreducible k-points) on 4 vCPUs (Intel Xeon).", "Together these used 33 vCPU-minutes."]}}